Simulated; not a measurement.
{"formula": "Na3CeSc3Se8", "space_group": "R-3m", "property": "spin–orbit splittings at the band edges", "method": {"name": "r²SCAN with spin–orbit coupling", "program": "dft", "known_error": "In our tests on 11 semiconductors with no atom heavier than tellurium, r²SCAN's split-off energies were typically 5% under the measured ones (in Carrier and Wei, arXiv:cond-mat/0403409), while its gaps are usually too narrow, and its spin splittings have had only one test against measurement (Sakano et al., arXiv:1205.3005)."}, "notes": ["The bands, and so the gap, were made self-consistent with spin–orbit coupling, with no atom moved.", "The crystal has an inversion, which with time reversal keeps every level twofold, so no band's spins are split.", "Coordinates of k are in the reciprocal axes of the conventional cell.", "The remaining notes are on the crystal's structure and ground state.", "r²SCAN leaves the 4f electron of trivalent Ce at the Fermi level, which can make an insulator a metal. A partly filled 4f shell has several states in r²SCAN, and a calculation can end in one that is up to 0.1 eV per atom above the lowest."], "caution": "The crystal's structure or ground state is in some doubt; see the notes after the results.", "values": {"r²SCAN_gap_without_the_coupling_eV": 1.07, "r²SCAN_gap_with_the_coupling_eV": 0.92, "valence_top_at": "Γ", "conduction_bottom_at": "zone-boundary point k = (0.5, 0, 0.5)", "valence_split_off_energy_eV": 0.32, "valence_spin_splitting_meV": 0, "valence_spin_splitting_coefficient_α_eV_Å": 0, "conduction_spin_splitting_meV": 0, "conduction_spin_splitting_coefficient_α_eV_Å": 0}, "structure": {"cell": {"a": 7.909, "c": 20.458}, "sites": [["Na", "9d", 0.5, 0, 0.5], ["Ce", "3a", 0, 0, 0], ["Sc", "9e", 0.5, 0, 0], ["Se", "6c", 0, 0, 0.2596], ["Se", "18h", 0.1595, 0.8405, 0.5914]], "relaxed_in": "r²SCAN+rVV10", "starting_structure": "a calculated one from the Alexandria database"}, "ground_state": {"method": "r²SCAN+rVV10", "program": "dft", "energy_above_hull_meV_per_atom": 46, "magnetic_order": "none"}, "notes_on_the_results": {"notes": ["Without the coupling, the valence edge at Γ has three levels within 279 meV. With it, the second pair of levels there lies 123 meV lower than the first, and the third 470 meV lower. That fits one threefold level which the crystal field has split, with a split-off energy of 316 meV, though the levels' orbitals weren't examined.", "Without the coupling, the conduction edge isn't a threefold level that lies clear of the other bands, so it gets no split-off energy.", "The remaining notes are on the crystal's structure and ground state.", "At its size, the gap in r²SCAN+rVV10 is typically 20 to 40% too narrow, by our tests, and can be under half the real one.", "Its Ce comes out tetravalent, with no moment, which is doubtful in a compound without N, O, F or Cl: in our tests Ce was trivalent in all 30 such compounds that had a gap and a measured structure, though most of their formulas ask for that. So the real crystal, if it exists, may have moments on Ce, and then a narrower gap or none, whatever the method's usual error."]}, "run_times": {"this_property": ["r²SCAN single point, 2 runs (15 atoms): 13 s (3×3×3 k-mesh) and 28 s (5×5×5 k-mesh) on 4 vCPUs (Intel Xeon).", "r²SCAN single point with band energies (15 atoms, 3×3×3 k-mesh, bands at 39 k-points): 16 s on 16 vCPUs (Intel Xeon).", "r²SCAN single point with band energies (15 atoms, 3×3×3 k-mesh, bands at 29 k-points): 38 s on 4 vCPUs (Intel Xeon).", "r²SCAN+SOC single point with band energies (15 atoms, 3×3×3 k-mesh, with a search for the band edges over many further k-points): 16 s on 16 vCPUs (Intel Xeon).", "Together these used 14 vCPU-minutes."]}}